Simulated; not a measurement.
{"formula": "Cs2FeBr4", "space_group": "P-1", "property": "effective masses", "method": {"name": "r²SCAN+U+rVV10 without spin–orbit coupling or phonons, as the bare bands' conductivity masses, averaged over each edge's carriers at 300 K", "program": "The DFT code and BoltzTraP2 26.3.1"}, "notes": ["A carrier's mass is the harmonic mean over directions.", "The distance to the next band is the least at one k-point, among the states within 0.1 eV of the edge.", "The moments are held in their order, which a real crystal may have lost at 300 K. Another order, even of nearly the same energy, can halve or double a heavy mass.", "Values are capped at 50 mₑ. A heavier mass is only rough, and the interpolation's noise can make it far too light.", "These masses can depend strongly on the U, and with the same U two codes differed by a quarter in one of our tests. Real carriers in such a crystal may hop as small polarons, which are left out.", "The remaining notes are on the crystal's structure and ground state.", "In our tests on five chlorides and bromides, the gap in r²SCAN with a U was up to 1.5 eV too narrow.", "r²SCAN+U+rVV10 can choose the wrong magnetic order, or give one to a crystal that really has none.", "With a U, an order of the d orbitals can distort a crystal far more than it really does."], "caution": "Some of these results are doubtful; see the notes after them.", "structure": {"cell": {"a": 7.173, "b": 7.591, "c": 10.238, "alpha": 89.41, "beta": 70.2, "gamma": 89.89}, "sites": [["Cs", "2i", 0.1664, 0.2542, 0.0303], ["Cs", "2i", 0.2637, 0.7534, 0.3998], ["Fe", "2i", 0.4049, 0.7533, 0.7713], ["Br", "2i", 0.2391, 0.2557, 0.3543], ["Br", "2i", 0.243, 0.0103, 0.7124], ["Br", "2i", 0.2526, 0.4939, 0.7081], ["Br", "2i", 0.3103, 0.7546, 0.0296]], "relaxed_in": "r²SCAN+U+rVV10 (U = 2.5 eV on Fe)", "starting_structure": "a calculated one from the Alexandria database"}, "values": {"electron_mass_mₑ": "over 50", "electron_masses_by_direction_mₑ": {"along b": "over 50", "at 3° from a": "over 50", "at 3° from the normal to the ab plane": "over 50"}, "electron_density_of_states_mass_mₑ": 20, "effective_density_of_conduction_states_at_300_K_per_cm3": 2.3e+21, "distance_to_the_next_conduction_band_of_its_spin_eV": 0.0, "hole_mass_mₑ": "over 50", "hole_masses_by_direction_mₑ": {"at 11° from the normal to the ac plane": 38, "at 13° from a": "over 50", "at 7° from the normal to the ab plane": "over 50"}, "hole_density_of_states_mass_mₑ": 18, "effective_density_of_valence_states_at_300_K_per_cm3": 1.9e+21, "distance_to_the_next_valence_band_of_its_spin_eV": 0.0}, "ground_state": {"method": "r²SCAN+U+rVV10", "program": "dft", "energy_above_hull_meV_per_atom": 22, "magnetic_order": "antiferromagnetic"}, "notes_on_the_results": {"notes": ["Electrons: 350 mₑ along b, 370 at 3° from a and 2400 at 3° from the normal to the ab plane, with a harmonic mean of 500. Their density-of-states mass, with all bands and valleys, is 20.5 mₑ. At the edge's own wavevector, the next band of its spin lies 0.02 eV higher. Among the states within 0.1 eV of the edge, that vertical distance falls to zero.", "Holes: 38.3 mₑ at 11° from the normal to the ac plane, 120 at 13° from a and 310 at 7° from the normal to the ab plane, with a harmonic mean of 80. Their density-of-states mass, with all bands and valleys, is 18.1 mₑ. At the edge's own wavevector, the next band of its spin lies 0.01 eV lower. Among the states within 0.1 eV of the edge, that vertical distance falls to zero.", "The magnetic cell is twice as large as the crystal's primitive cell. That folds the bands, so the next band can be the same one, brought from another wavevector.", "The remaining notes are on the crystal's structure and ground state.", "The crystal's relaxation began in space group P2_1/m with 14 atoms in the primitive cell, and didn't keep that symmetry."], "on_the_method": {"known_error": "We have no test on magnets or on bands as narrow as its electrons' and holes', whose masses depend strongly on the functional and the U, and whose real carriers often hop as small polarons."}}, "run_times": {"this_property": ["r²SCAN+U+rVV10 single point with band energies, 5 runs (28 atoms, 48 k-points, spin-polarised): from 79 s (bands at 1 k-point) to 10 min (bands at 320 k-points) on 16 vCPUs, summing to 19 min.", "BoltzTraP2, band interpolation and Boltzmann transport (28 atoms, 16 bands, 31 irreducible k-points): 3 s on 4 vCPUs (AMD EPYC).", "Together these used 5.0 vCPU-hours."]}}